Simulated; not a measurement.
{"formula": "ZnPd2AuO6", "space_group": "Cmmm", "property": "electric field gradients and quadrupole couplings", "method": {"name": "r²SCAN", "program": "dft", "known_error": "These runs use the DFT code's usual PAW data, as the ground state did."}, "notes": ["The gradients are for atoms at rest. Vzz is the tensor's principal value of largest size. A coupling is the size of eQVzz/h, for the isotope's tabulated quadrupole moment Q (Stone, IAEA, INDC(NDS)-0833, 2021). A site's number counts its element's sites in the structure's order.", "Spin–orbit coupling is left out, which can move the gradients at and beside Au. In our tests it moved some heavy elements' by next to nothing, and Bi's in Bi₂Se₃ by over half.", "The gradients are those of the magnetic state, whose order, uneven filling of the orbitals or slight distortion can give a site a gradient or an asymmetry that the structure's symmetry forbids. Where it makes a site's atoms differ, the largest is given. An NQR line leaves out the hyperfine field of that order, which would split it.", "The remaining notes are on the crystal's structure and ground state.", "Without a U, r²SCAN can turn an insulating oxide or halide with moments into a metal.", "r²SCAN can give a metal moments that are too large, or that the real one lacks, and can choose the wrong order."], "caution": "Some of these results are doubtful; see the notes after them.", "values": {"sites": {"Zn": {"Vzz_1e21_V_per_m2": 5.7, "asymmetry": 0.33, "isotope": "67Zn", "quadrupole_coupling_size_MHz": 16.8, "highest_NQR_line_MHz": 4.94}, "Pd": {"Vzz_1e21_V_per_m2": null}, "Au": {"Vzz_1e21_V_per_m2": 33.7, "asymmetry": 0.26, "Vzz_axis": "along c", "isotope": "197Au", "quadrupole_coupling_size_MHz": 445, "highest_NQR_line_MHz": 225}, "O1": {"Vzz_1e21_V_per_m2": -12.3, "asymmetry": 0.48, "isotope": "17O", "quadrupole_coupling_size_MHz": 7.59, "highest_NQR_line_MHz": 2.19}, "O2": {"Vzz_1e21_V_per_m2": -12.1, "asymmetry": 0.2, "isotope": "17O", "quadrupole_coupling_size_MHz": 7.5, "highest_NQR_line_MHz": 2.23}}}, "structure": {"cell": {"a": 7.051, "b": 9.952, "c": 3.253}, "sites": [["Zn", "2a", 0, 0, 0], ["Pd", "4f", 0.25, 0.25, 0.5], ["Au", "2b", 0.5, 0, 0], ["O", "4j", 0, 0.1481, 0.5], ["O", "8p", 0.2091, 0.3706, 0]], "relaxed_in": "r²SCAN", "starting_structure": "a calculated one, made by putting other elements into a structure from the Materials Project or the Crystallography Open Database and relaxing it with the learned potential PET-OMat"}, "ground_state": {"method": "r²SCAN", "program": "dft", "energy_above_hull_meV_per_atom": 34, "magnetic_order": "antiferromagnetic"}, "notes_on_the_results": {"notes": ["In 10²¹ V/m², Vzz comes out as +3.14 (asymmetry 0.18) at Pd. That isn't given as a value, since it's what is left of large parts that cancel, on which our codes have disagreed.", "By Löwdin's projections in the DFT code, Au's d orbitals hold 8.96 electrons, and dxy + dx²−y² − (dxz + dyz)/2 − dz² is −0.63, with z along the axis of Vzz. These counts move charge from anions to cations, so they compare only between sites with like neighbours, and to about 0.03 electron. A positive imbalance makes Vzz more positive, but uneven p orbitals, which aren't counted, often outweigh it.", "The gradient at Au is less sure than the known error says. Those of linear gold(I) were 11 to 38% too small, and those of square-planar gold(III) up to 1.9 mm/s off, most of all where the measured one is near zero.", "At Zn, O1 and O2, a coarser mesh of k-points may change the gradient by up to a quarter, or by 0.04 × 10²¹ V/m² where it is small."]}, "run_times": {"this_property": ["r²SCAN single point with electric field gradients (20 atoms, 840 k-points, spin-polarised): 71 s on 16 vCPUs (Intel Xeon).", "r²SCAN single point with electric field gradients on a coarser k-mesh as a check (20 atoms, 384 k-points, spin-polarised): 75 s on 16 vCPUs (Intel Xeon).", "r²SCAN single point (20 atoms, 384 k-points, spin-polarised): 58 s on 16 vCPUs (AMD EPYC).", "Together these used 54 vCPU-minutes."]}}